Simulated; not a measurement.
{"title": "HBr breaking its H–Br bond, on bare Ru(0001)", "sort": "an etchant's dissociation", "process": "chemical etching, by neutral molecules or atoms in a vacuum, with no ions, light or solvent", "equation": "the surface + HBr(g) → Br (on 3 Ru) + H (on 3 Ru)", "notation": "A star marks an atom that is bound to the rest of the solid, a dot a dangling bond, and (g) one molecule or atom in the gas.", "surface": "bare Ru(0001).", "molecules": ["HBr, hydrogen bromide"], "series": [{"series": "A molecule breaks one of its bonds on a bare surface (the surface: bare Ru(0001))", "what_changes": "the etchant", "here": "HBr"}, {"series": "A molecule breaks one of its bonds on a bare surface (the etchant: HBr)", "what_changes": "the surface and its site", "here": "bare Ru(0001)"}], "method": {"slab": "The slab was cut from the bulk crystal, with 4 atomic layers. The lowest 2 are held at the bulk's places. For this record DFT relaxed all but the 32 held atoms of the slab's 64 (Ru₆₄), in a periodic cell of 10.79 by 10.79 Å at 120° (1.01 nm²) that is 22.5 Å high.", "dft": "Plane-wave PAW DFT, with a cutoff of 510 eV (around which the plane waves fade out), a 3×3 mesh of k-points shifted from Γ by 0.5 and 0.5 of a step, Gaussian smearing of 0.2 eV and a dipole correction. Each gas is one molecule in a box, at the same cutoff. Structures were converged on r²SCAN+rVV10's own forces, to 0.03 eV/Å unless a doubt says otherwise, by our optimiser, in which a learned potential only chooses the next point. Each energy is then a single point with a search for lower electronic states, magnetic ones included. The values in rev-vdW-DF2 and RPBE are such single points on r²SCAN+rVV10's structures, and not those methods' own minima or saddles. RPBE has no dispersion term, so can put a state that dispersion binds, as it does a large adsorbed molecule, far too high.", "search": "Paths were searched with the potential PET-MAD (PET-MAD-S 1.6, learned from r²SCAN without spin), with D3(BJ) added. From 1 choice of reacting atoms it relaxed 80 poses with the bonds half made, tried to climb from 14 of them to saddles, and drove the bonds from 10 other starts, and found 10 paths, repeats included. One of the lowest paths was then tried in DFT. A lower path, or another reaction altogether, may exist. Any barrier between the gas and the path's start wasn't searched for in DFT. Beside those counts, a second search from 32 new starts, with another learned potential, offered DFT no further path. The lowest product was sought from poses of the whole gas, and then by 390 relaxations in another learned potential, with the fragments set down at random sites or as in like cases' products. DFT relaxed 4 of the forms that those searches gave. The times that are listed leave out those searches' runs on the potentials.", "zero_point_terms": "They are harmonic, from the vibrations of 4 atoms at and around the reacting bonds, with all the others held."}, "known_errors": ["This sort of step hasn't been checked against measurements. Where 17 saddles from the same search were set against experiments, mostly for small molecules on silicon and metals, r²SCAN+rVV10's energy from the gas was off by 0.38 eV on average (70% of their mean size), and too low in 16. In a related check of 14 measured bonds of H, O, Cl and I atoms to metals, r²SCAN+rVV10 overbound by a mean 12% (28% in the four with a halogen), where RPBE erred by 5%.", "In a random 44 steps with a whole barrier, a harder search from another seed moved that by a mean 0.04 eV (3%), and lowered no highest saddle by over 0.05 eV, but in two it found only a barrier 0.3 or 0.5 eV (5 or 48%) higher. Of eight with a partial or stray path, it lowered one by 1.05 eV (75% of those barriers' mean). Of 11 with no barrier, it gave a saddle in one. ", "Energies are electronic ones, extrapolated to no smearing, with no zero-point, thermal or entropy terms and no spin–orbit coupling. They hold for this slab and coverage, and the slab's size wasn't varied for this case."], "reacting_bonds": {"mechanism_searched": "One H–Br bond parts. The halves were drawn towards open atoms of the surface, but are free to end anywhere, or to part further.", "site_and_mechanism": "with Br drawn to Ru and H to Ru", "bonds_to_break": ["Br65–H66"], "pairs_that_the_search_drew_together": ["Ru49–Br65", "Ru50–H66"]}, "outcome": "No barrier was found along this path. DFT followed it downhill to the reacted state. It starts 0.24 eV below the reactants apart, with the gas's nearest atom 3.4 Å from one of the surface's. The lowest product found is another form of Br (on 3 Ru) + H (on 3 Ru).", "values": [{"quantity": "barrier from the path's start to its end", "definition": "No saddle was found, in r²SCAN+rVV10. The other methods didn't test that.", "eV": {"r²SCAN+rVV10": 0.0}}, {"quantity": "reaction energy", "definition": "The energy of the path's end less that of the reactants apart. It's negative where the step releases energy. The product is the minimum in which this path ends, and may not be the lowest.", "eV": {"r²SCAN+rVV10": -2.89, "rev-vdW-DF2": -2.57, "RPBE": -1.85}, "agreement": "The slab's 2 methods with dispersion agree on the sign, and span 0.32 eV, or 11% of r²SCAN+rVV10's value. RPBE, without dispersion, has the same sign as r²SCAN+rVV10.", "zero_point_term_to_add_eV": {"r²SCAN+rVV10": 0.02}}, {"quantity": "reaction energy to the lowest product found", "definition": "The energy of the same bond's splitting, to the lowest product of a separate search over sites and conformers, which a learned potential proposed and DFT relaxed. No path to that product was calculated. This case's series take this value. In it Br65 is bonded to Ru49, Ru53 and Ru54; H66 is bonded to Ru51, Ru50 and Ru55.", "eV": {"r²SCAN+rVV10": -2.94, "rev-vdW-DF2": -2.63, "RPBE": -1.91}, "agreement": "The slab's 2 methods with dispersion agree on the sign, and span 0.31 eV, or 11% of r²SCAN+rVV10's value. RPBE, without dispersion, has the same sign as r²SCAN+rVV10."}], "states": {"about": "All of these are r²SCAN+rVV10's, unless a key names another method. An atom's number is its place in the cell, and a bonded neighbour is any atom within about 1.3 times the sum of the covalent radii, which at a saddle can be a mere contact. Energies count from the surface before the step, with any arriving gas far away. Stiff vibrations are the harmonic ones above 1300 cm⁻¹, of the atoms around the reacting bonds alone. Where a molecule has no bound empty level, its LUMO is a state of its box. A d band's centre is taken from 10 eV below the Fermi level to 5 eV above. The dipole is the whole cell's, and is positive where its positive end is on top.", "in_order": [{"state": "the surface before the step", "is": "a minimum", "bonded_neighbours_Å": {"Ru49": "9 Ru at 2.57 to 2.70", "Ru50": "9 Ru at 2.57 to 2.70"}, "bader_charges_e": {"Ru49": -0.06, "Ru50": -0.06}, "work_function_eV": 5.15, "d_band_centres_from_the_fermi_level_eV": {"Ru49": -1.65, "Ru50": -1.65}, "dipole_e_Å": 0.02}, {"state": "the arriving gas", "is": "a molecule of HBr", "lengths_Å": {"Br65–H66": 1.42}, "stiff_vibrations_per_cm": [2637], "bonded_neighbours_Å": {"Br65": "H66 1.42", "H66": "Br65 1.42"}, "bader_charges_e": {"Br65": -0.13, "H66": 0.13}, "homo_lumo_gap_eV": {"r²SCAN+rVV10": 6.8}}, {"state": "the path's start", "is": "no minimum, but the point from which DFT's free relaxation began, as the potential's search placed it", "energy_eV": -0.24, "lengths_Å": {"Br65–H66": 1.42, "Ru49–Br65": 4.15, "Ru50–H66": 3.37}}, {"state": "the path's end", "is": "a minimum", "energy_eV": -2.89, "lengths_Å": {"Br65–H66": 4.78, "Ru49–Br65": 2.59, "Ru50–H66": 1.89}, "bonded_neighbours_Å": {"Ru49": "9 Ru at 2.58 to 2.73, Br65 2.59", "Ru50": "H66 1.89, 9 Ru at 2.58 to 2.74", "Br65": "Ru64 2.59, Ru52 2.59, Ru49 2.59", "H66": "Ru55 1.89, Ru50 1.89, Ru54 1.89"}, "bader_charges_e": {"Ru49": 0.05, "Ru50": 0.03, "Br65": -0.36, "H66": -0.28, "sum over the atoms from the gas": -0.64}, "work_function_eV": 4.98, "dipole_e_Å": 0.1, "other_bonds_since_the_reactants": "Ru52–Br65, Ru54–H66, Ru55–H66 and Ru64–Br65 formed"}]}, "structures": {"about": "Positions in Å of the reacting groups and the atoms that hold them, with the vacuum along +z. The minima and saddles are r²SCAN+rVV10's. The slab is periodic in its plane, so two bonded atoms may be printed a cell apart.", "the path's start": "Ru49 1.34 0.78 12.31; Ru50 -0.01 3.12 12.31; Ru52 2.69 -1.56 12.30; Ru54 2.69 3.12 12.31; Ru55 -4.05 -3.89 12.31; Ru64 -0.01 -1.56 12.31; Br65 0.64 1.96 16.23; H66 0.74 3.23 15.59", "the path's end": "Ru49 1.35 0.78 12.31; Ru50 -0.02 3.12 12.32; Ru52 2.70 -1.56 12.32; Ru54 2.71 3.12 12.32; Ru55 -4.05 -3.87 12.33; Ru64 -0.01 -1.56 12.32; Br65 1.34 -0.78 14.38; H66 1.34 3.89 13.38"}, "run_times": ["search for the step's paths with the learned potential PET-MAD and D3(BJ) (66 atoms): 363 s on 16 vCPUs (AMD EPYC).", "starts for a second search with the learned potential PET-MAD and D3(BJ) (66 atoms): 259 s on 8 vCPUs (AMD EPYC).", "searches for saddles and their ends with a learned potential, and not DFT (66 atoms): 4 s on one shared H100.", "r²SCAN+rVV10 relaxation, with the learned potential PET-MAD choosing the steps, 5 runs (64 to 66 atoms): 67 to 163 s each on 16 vCPUs (AMD EPYC, AMD EPYC 9755, Intel Xeon 6975P-C).", "r²SCAN+rVV10 single point, with a search for lower electronic states, 7 runs (64 to 66 atoms): 408 to 992 s each on 16 vCPUs (AMD EPYC, AMD EPYC 9755, Intel Xeon).", "r²SCAN+rVV10 relaxation of a molecule in the DFT code, with the learned potential PET-MAD choosing the steps (2 atoms): 11 s on 8 vCPUs (AMD EPYC).", "r²SCAN+rVV10 single point of a molecule in the DFT code, with a search for lower electronic states (2 atoms): 13 s on 8 vCPUs (AMD EPYC).", "r²SCAN+rVV10 search for saddles and their ends in the DFT code, with the learned potential PET-MAD choosing the steps (66 atoms): 889 s on 16 vCPUs (AMD EPYC).", "rev-vdW-DF2 single point, with a search for lower electronic states, 3 runs (64 to 66 atoms): 184 to 343 s each on 16 vCPUs (AMD EPYC, Intel Xeon 6975P-C).", "RPBE single point, with a search for lower electronic states, 3 runs (64 to 66 atoms): 177 to 315 s each on 16 vCPUs (AMD EPYC, Intel Xeon, Intel Xeon 6975P-C).", "rev-vdW-DF2 single point of a molecule in the DFT code, with a search for lower electronic states (2 atoms): 11 s on 8 vCPUs (AMD EPYC).", "RPBE single point of a molecule in the DFT code, with a search for lower electronic states (2 atoms): 6 s on 8 vCPUs (AMD EPYC).", "r²SCAN+rVV10 force constants by finite differences in the DFT code, 2 runs (64 to 66 atoms): 246 to 783 s each on 16 vCPUs (AMD EPYC, Intel Xeon).", "r²SCAN+rVV10 force constants by finite differences in the DFT code (2 atoms): 19 s on 8 vCPUs (AMD EPYC)."]}